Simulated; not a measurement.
{"step": "Mo(N(CH3)2)4* → Mo(N(CH3)2)3* + N(CH3)2*", "covered_by": "Mo*, 32 in the cell, or 19.4 a nm²", "face": "tetragonal MoSi₂(112)", "about": "Part of a network of reactions for the thermal atomic layer deposition of MoSi2 on itself. The slab was cut from the crystal at rev-vdW-DF2's lattice (a = 3.215, c = 7.867 Å), and is 8.3 Å thick, with its lowest 57% of atoms held and Si outermost. In rev-vdW-DF2 it had the lowest surface energy of 19 endings of 9 low-index faces that aren't polar, each in its smallest cell, at chemical potentials midway between those of the film's equilibria with its two neighbouring solids. In rev-vdW-DF2's tests of this slab with Cl, CO and an adatom, a finer k-mesh than the energies' moved an energy of adsorption by up to 0.02 eV (1.8%), a wider cell (where the site was the same) by 0.03 eV (2.3%), and more held layers by 0.09 eV (7.4%), where the percentages are of those energies' mean size. Its outer atoms shift off their symmetric places, in patterns that lie within 0.02 eV a cell of one another. The film is taken to be this form of the crystal, though it may grow in another, or be amorphous.", "method": "Plane-wave PAW DFT in our DFT code. rev-vdW-DF2 made the structures and vibrations, from starts that learned potentials proposed, and r²SCAN+rVV10, optB88-vdW and RPBE are single points on those structures. optB88-vdW is close kin to rev-vdW-DF2, so their agreement shows little. RPBE has no dispersion, so it binds large fragments too weakly, to the slab and to each other. A star marks what is adsorbed. Energies are electronic, with no zero-point energy unless they say so. PET-MAD ran with D3 dispersion. The slab is Mo32Si80, with its lowest 64 atoms held, in a cell of 1.65 nm² by 30 Å, with a dipole correction. Its k-mesh is 2×2 shifted for structures and 2×2 shifted for energies, which are extrapolated from a Gaussian smearing of 0.2 eV. Each energy had a search for lower electronic states. rev-vdW-DF2's also tested for a magnet, and the other methods have spin only where it found one. In a bond or a structure the slab's atoms are marked (s) and the layer's (l), and z is from the slab's highest atom under the layer alone. Atoms count as bonded within 1.22 times the sum of their covalent radii plus 0.1 Å, and hollows of different stacking aren't told apart. Wavenumbers are with the slab held still, so by the reduced mass the stretch of a bond to one of its atoms is too low, by up to about half where that atom is much the lighter. The layer is held still too, so the stretch of a heavy atom's bond to one of its light atoms can be several times too low. The layer serves as the surface. Its atoms stay near their places in the lowest arrangement found in which all touch the slab, and none of the slab's moves by over about 1.8 Å. Each energy is taken against that layer alone. Whatever the equation names is added to the whole layer. Whether such a layer would form, or last at a process's temperature, isn't tested here. Each reactant and product is at its lowest found, in a cell of its own with the whole layer.", "the_layer_alone_in_rev-vdW-DF2": {"copies_by_their_bonds": {"Mo to 2 Si": 8, "Mo to 1 Mo and 3 Si": 8, "Mo to 2 Mo and 5 Si": 8, "Mo to 1 Si": 8}, "contacts_of_bonding_length_between_copies": {"Mo–Mo": 88}}, "search": "The learned potential PET-MAD began 18 scans and 40 guesses with the bonds half made, and refined the lowest. DFT tried 3 of its lowest paths, and a lower one may exist. Moves between sites are taken to be faster than the step.", "known_errors": ["Against 15 barriers of small molecules on Ru, Rh, Ir and NiAl, derived from measurements (three are those of functionals that match molecular beams, one of them RPBE), the mean absolute error was 0.41 eV (46% of the mean size) in rev-vdW-DF2, 0.50 (55%) in r²SCAN+rVV10, 0.35 (39%) in optB88-vdW and 0.16 (18%) in RPBE. On average rev-vdW-DF2 put the 7 from the gas 0.56 eV (77%) too low, the 5 splittings on the surface 0.29 eV (31%) too low and the 3 recombinations 0.28 eV (22%) too high. In rev-vdW-DF2, 29 differences between them of over 0.2 eV (0.87 on average) were 58% off, and 86% had the right sign. So rev-vdW-DF2 missed our pass mark (0.2 eV and 25%, with differences under 50% off and 85% right in sign). RPBE met it. Trends between faces are barely tested. No measured case had a halogen, a precursor or a large ligand, or was on Mo or a silicide.", "In all 26 whole reactions that were checked against tabulated enthalpies (of metal halides, carbonyls and RuO₄), all four methods put the way from the gaseous precursor to the film too far uphill, by a mean 1.6 to 1.9 eV a molecule (47% to 57% of the mean size). Their spread doesn't show this error, and how it's shared among the steps is unknown.", "That check is of clean faces. Among spectators only two values were checked, water's binding among O on Ru and CO's barrier to burning among O on Rh (with 0.44 of a layer, against the measured 0.5), and the mean absolute error was 0.18 eV (20% of the mean size) in rev-vdW-DF2, 0.33 (37%) in r²SCAN+rVV10, 0.18 (21%) in optB88-vdW and 0.27 (30%) in RPBE. These are too few for a pass.", "A lower arrangement may exist. A fragment that is no step's reactant has seldom had such a start.", "Of 161 random states and tops on covered faces, a search twice as long from another seed found one lower by over 0.1 eV for 29 (18%), by 1.12 eV at most, and only a higher one for 25. It found one for 1 of the 2 that had none.", "In 14 random cases with no spin in the narrower cells, VASP's r²SCAN+rVV10 gave the saddles' heights over their two ends within 0.008 eV of this program's on average (1.0% of their mean size), and 0.04 eV at worst."], "outcome": "The top is a saddle that was converged on DFT's forces, with a negative curvature along its mode. DFT relaxations from its two sides gave the structures before and after it. Those could stop at 0.05 eV/Å, so either may be a shelf and no true minimum.", "top_above_the_reactants_eV": {"covered": {"rev-vdW-DF2": 0.27, "r²SCAN+rVV10": 0.31, "optB88-vdW": 0.23, "RPBE": 0.24, "range": "0.08 eV, 30% of their mean size (0.08 eV without RPBE)"}}, "top_above_the_free_molecule_eV": {"covered": {"rev-vdW-DF2": -4.85, "r²SCAN+rVV10": -5.39, "optB88-vdW": -4.95, "RPBE": -1.79, "range": "3.60 eV, 85% of their mean size (0.54 eV without RPBE)", "signs": "agree"}}, "rates": {"about": "By transition-state theory, at kT/h over the highest in free energy of the top and the two sides, with no tunnelling, diffusion or count of equivalent paths. Where two fragments meet, a constant is per site, and is to be multiplied by both coverages. The adsorbate's atoms vibrate harmonically on a rigid slab, with imaginary modes and those under 50 cm⁻¹ raised to that, which understates the entropy of what is loosely bound. They leave out the layer's own vibrations and the entropy of its arrangements. The products apart have no energy here, so no rise to them is counted.", "°C": [200, 300, 400], "forward": {"rev-vdW-DF2_zero_point_change_to_the_top_eV": 0.01, "rev-vdW-DF2_prefactor_over_the_top_at_300_°C_per_s": "4.1e+12", "log10_rate_constant_per_s": {"rev-vdW-DF2": [9.5, 10.1, 10.5], "r²SCAN+rVV10": [9.2, 9.8, 10.2], "optB88-vdW": [10.0, 10.5, 10.8], "RPBE": [9.9, 10.4, 10.7], "range": [0.8, 0.7, 0.6], "range_without_RPBE": [0.8, 0.7, 0.6]}}, "from_the_gas": {"about": "Of an ideal gas that is trapped at every collision, and then either leaves or takes this step, on 15 sites a nm².", "collisions_per_site_and_s_at_10_Pa": [4900.0, 4400.0, 4100.0], "log10_chance_per_collision": {"rev-vdW-DF2": [0.0, 0.0, 0.0], "r²SCAN+rVV10": [0.0, 0.0, 0.0], "optB88-vdW": [0.0, 0.0, 0.0], "RPBE": [0.0, 0.0, 0.0], "range": [0.0, 0.0, 0.0], "range_without_RPBE": [0.0, 0.0, 0.0]}}}, "in_rev-vdW-DF2": {"apart": {"Mo(N(CH3)2)4*": "Mo to 3 Mo; N to 1 Mo (×2); C to 1 Mo (×2); H to 1 Mo (×4)"}, "along_the_path": {"before": {"eV_against_the_top_on_the_structures_mesh": -0.03, "parting_Mo1–N6_Å": 2.42, "bonded": "Mo to 3 Mo; N to 1 Mo (×3); C to 1 Mo (×2); H to 1 Mo (×2)"}, "top": {"eV_against_the_top_on_the_structures_mesh": 0.0, "parting_Mo1–N6_Å": 2.74, "bonded": "Mo to 3 Mo; N to 1 Mo (×3); C to 1 Mo; H to 1 Mo"}, "after": {"eV_against_the_top_on_the_structures_mesh": -0.65, "parting_Mo1–N6_Å": 4.33, "bonded": "Mo to 3 Mo; N to 1 Mo (×3)"}}, "at_the_top": {"bonds_to_the_slab_Å": {"Mo1–Mo(l)": [2.39, 3.0, 3.17], "N6–Mo(l)": [2.08], "C11–Mo(l)": [2.56], "H12–Mo(l)": [2.06], "N24–Mo(l)": [2.11], "N33–Mo(l)": [2.18]}, "own_bonds_Å": {"C2–N6": 1.48, "N6–C7": 1.48, "C11–H12": 1.16, "Mo1–N15": 2.02, "C11–N15": 1.43, "N15–C16": 1.46, "Mo1–N24": 2.25, "C20–N24": 1.48, "N24–C25": 1.47, "Mo1–N33": 2.28, "C29–N33": 1.48, "N33–C34": 1.48}, "bader_charge_e": -0.93, "bader_charges_e": {"Mo1": 1.13, "C2": 0.3, "N6": -1.08, "C7": 0.27, "C11": 0.25, "N15": -1.02, "C16": 0.32, "C20": 0.3, "N24": -1.09, "C25": 0.3, "C29": 0.25, "N33": -1.1, "C34": 0.3}, "work_function_eV": {"the_layer_alone": 4.36, "with_it": 3.38}, "wavenumbers_cm-1": "72i 66 68 74 95 115 131 140 142 151 162 170 179 192 198 221 225 233 237 254 260 268 287 302 312 318 318 333 352 363 377 379 402 455 457 502 509 516 530 862 869 893 901 999 1002 1004 1006 1056 1061 1062 1068 1075 1081 1102 1107 1110 1110 1122 1166 1177 1179 1187 1192 1315 1341 1371 1372 1375 1390 1393 1396 1400 1403 1408 1413 1416 1422 1425 1428 1431 1439 1440 1447 1452 1457 1463 1506 2258 2522 2833 2862 2865 2868 2872 2886 2887 2894 2907 2926 2927 2934 2938 2940 2945 2946 2968 2992 3010 3032 3041 3049", "structure_Å": "Mo1 0.00 0.00 4.42; C2 1.78 2.92 5.63; H3 2.64 2.28 5.39; H4 2.11 3.97 5.54; H5 1.49 2.76 6.69; N6 0.64 2.64 4.74; C7 -0.42 3.61 5.11; H8 -1.35 3.40 4.56; H9 -0.61 3.56 6.20; H10 -0.12 4.65 4.88; C11 3.18 -0.29 4.91; H12 3.53 0.67 4.36; H13 3.86 -0.43 5.77; H14 3.28 -1.19 4.23; N15 1.81 -0.12 5.31; C16 1.69 -0.06 6.77; H17 2.05 -0.99 7.24; H18 0.63 0.08 7.06; H19 2.27 0.78 7.20; C20 0.84 -2.87 5.63; H21 0.77 -3.97 5.52; H22 1.86 -2.57 5.38; H23 0.64 -2.63 6.69; N24 -0.15 -2.22 4.76; C25 -1.46 -2.80 5.11; H26 -1.40 -3.90 5.10; H27 -2.22 -2.50 4.38; H28 -1.76 -2.48 6.12; C29 -3.42 -0.43 5.14; H30 -3.67 -1.08 4.29; H31 -4.28 0.25 5.31; H32 -3.31 -1.06 6.05; N33 -2.20 0.38 4.89; C34 -2.05 1.21 6.10; H35 -2.19 0.59 7.00; H36 -2.79 2.03 6.13; H37 -1.05 1.65 6.15; Mo(l) -2.59 0.83 2.80; Mo(l) 0.38 -2.45 2.73; Mo(l) -0.25 -0.04 2.04; Mo(l) 1.17 2.98 2.75; Mo(l) 4.38 -0.14 2.66"}}, "notes": ["On the clean face's lowest proposed path DFT found no saddle, as it only falls towards the products, so there is no top to compare."], "run_times": ["a search for a fragment's layers with the learned potential PET-MAD (150 atoms): 8,400 s on 16 vCPUs (Intel Xeon).", "anneals by molecular dynamics, and relaxations with a learned potential, and not DFT (144 atoms): 134 s on one shared H100.", "relaxations with a learned potential, and not DFT (144 atoms): 2 s on one shared H100.", "rev-vdW-DF2 relaxation of a slab in our DFT code, 4 runs (144 atoms): 392 to 1,580 s each on 16 vCPUs (AMD EPYC, Intel Xeon).", "rev-vdW-DF2 single point on a slab in our DFT code, with a search for lower electronic states, 4 runs (144 to 181 atoms): 55 to 535 s each on 16 vCPUs (AMD EPYC, Intel Xeon).", "a search for a fragment's poses with the learned potential PET-MAD (181 atoms): 3,772 s on 16 vCPUs (AMD EPYC).", "a search for a step's saddles with the learned potential PET-MAD (181 atoms): 3,411 s on 16 vCPUs (AMD EPYC).", "rev-vdW-DF2 search for a saddle and its ends in our DFT code, with the learned potential PET-MAD choosing the steps (181 atoms): 4,010 s on 16 vCPUs (Intel Xeon).", "r²SCAN+rVV10 single point on a slab in our DFT code, with a search for lower electronic states, 2 runs (144 to 181 atoms): 178 to 225 s each on 16 vCPUs (AMD EPYC).", "optB88-vdW single point on a slab in our DFT code, with a search for lower electronic states, 2 runs (144 to 181 atoms): 101 to 118 s each on 16 vCPUs (Intel Xeon).", "RPBE single point on a slab in our DFT code, with a search for lower electronic states, 2 runs (144 to 181 atoms): 52 to 131 s each on 16 vCPUs (AMD EPYC, Intel Xeon).", "rev-vdW-DF2 force constants of an adsorbate by finite differences in our DFT code, 7 runs (181 atoms): 1,722 to 3,871 s each on 16 vCPUs (AMD EPYC, Intel Xeon)."]}